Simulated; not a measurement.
{"formula": "K3Ca2PtO6", "space_group": "C2/m", "property": "magnetic ground state among collinear orders", "method": {"name": "r²SCAN", "program": "dft", "known_error": "On oxides and halides that come out as metals without a U in our tests, it told rightly whether a magnet has a net moment or is an antiferromagnet in 25 of 44, and gave moments to 32 of 38 that have no magnetic order. Its competing phases and elements may have used any of our builds. Put on one zero, their energies agreed within 0.13 meV per atom in nine of ten, but about one magnetic run in fifty ended in another state."}, "notes": ["The moments are spins alone, and a site's is that within a sphere whose radius is about 0.4 of its atom's shortest bond.", "A label such as O1 counts that element's sites, in the structure's order.", "The values with spin–orbit coupling rest on a further run, with no atom moved and the spins started along c. All the others leave it out.", "The ground state's two gaps alone don't show whether spin–orbit coupling has inverted the bands.", "Without a U, r²SCAN can turn an insulating oxide or halide with moments into a metal.", "The magnetic orders were compared without spin–orbit coupling, which is strong on Pt, and can change which is lowest.", "r²SCAN can give a metal moments that are too large, or that the real one lacks, and can choose the wrong order."], "caution": "Some of these results are doubtful; see the notes after them.", "values": {"magnetic_order": "ferromagnetic", "kind_of_order_is_decided_in_this_method": false, "net_moment_μB_per_formula_unit": 1.0, "magnetisation_T": 0.066, "site_moments_μB": {"Pt": 0.34, "O1": 0.05, "O2": 0.1}, "spin_polarisation_at_fermi_level_percent": -100, "whole_band_gap_of_the_insulating_spin_eV": 2.79, "with_spin_orbit": {"sizes_of_spin_moments_μB": {"Pt": 0.14}, "net_spin_moment_μB_per_formula_unit": 0.37}, "without_it_on_the_same_k_points": {"sizes_of_spin_moments_μB": {"Pt": 0.34}, "net_spin_moment_μB_per_formula_unit": 1.0}, "list_of_orders": [{"order": "parallel spins", "energy_meV_per_magnetic_atom": 0}, {"order": "spins opposed in none of the Pt–Pt pairs at 5.79 Å, none at 5.82 Å and all at 6.37 Å", "energy_meV_per_magnetic_atom": 8.7}, {"order": "spins opposed in half of the Pt–Pt pairs at 5.79 Å, none at 5.82 Å and none at 6.37 Å", "energy_meV_per_magnetic_atom": 10.2}, {"order": "spins opposed in half of the Pt–Pt pairs at 5.79 Å, all at 5.82 Å and none at 6.37 Å", "energy_meV_per_magnetic_atom": 12.9}, {"order": "spins opposed in all of the Pt–Pt pairs at 5.79 Å, none at 5.82 Å and none at 6.37 Å", "energy_meV_per_magnetic_atom": 17.1}]}, "structure": {"cell": {"a": 5.822, "b": 10.021, "c": 6.373, "beta": 107.99}, "sites": [["K", "2a", 0, 0, 0], ["K", "4g", 0, 0.3314, 0], ["Ca", "4h", 0, 0.166, 0.5], ["Pt", "2d", 0, 0.5, 0.5], ["O", "4i", 0.2684, 0, 0.6885], ["O", "8j", 0.2083, 0.3541, 0.686]], "relaxed_in": "r²SCAN", "starting_structure": "a calculated one from the Alexandria database"}, "ground_state": {"method": "r²SCAN", "program": "dft", "energy_above_hull_meV_per_atom": 17}, "notes_on_the_results": {"notes": ["By their coarse meshes of k-points, the list's energies can be several meV off.", "The polarisation is averaged over about 0.1 eV, and is negative since it favours the minority spin.", "The magnetic order is undecided, since the lowest states are too close to rank with confidence. One of them has opposed spins and no net moment, and the values are for another.", "This is the lowest state found from eight collinear starts. The list's distances and energies, per Pt, are from rougher runs with fewer k-points, on the structure relaxed from parallel spins. With the two compared states relaxed and with the full k-points, the best other state (spins opposed in half of the pairs at 5.79 Å, all at 5.82 Å and none at 6.37 Å) lies 0.4 meV per Pt higher. The list leaves out further states, from +13.1 up.", "The ground state's Fermi level lies about 0.2 eV below a gap of about 2.4 eV, with 1 hole between them for every 12 atoms. It is a half-metal, with its gap in the majority spin."]}}